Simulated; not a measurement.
{"subject": "Segregation of S in place of Ni to the Σ5 (210)[001] symmetric tilt boundary of NiSi2 (fluorite)", "series": ["Guests in place of Ni at the Σ5 (210)[001] symmetric tilt boundary of NiSi2 (fluorite), in which the guest changes", "S in place of Ni at the grain boundaries of NiSi2 (fluorite), in which the boundary changes"], "method": "Plane-wave PAW r²SCAN, at a cutoff of 480 eV, with no spin–orbit coupling, zero-point energy or entropy. The periodic cell has 252 sites and one guest for every 1.30 nm² of the boundary, 10.8 Å from its images. Its size is fixed, and its second boundary, whose atoms are held, is 12.9 Å away. The learned potential PET-MAD proposed forms at the boundary from 66 starts. r²SCAN relaxed 7 of those forms, mostly the likeliest to be lowest. The perfect crystal, in a cell of 96 sites, was searched likewise. Throughout, the perfect crystal included, the guest replaces one Ni atom. It may prefer another sort of site, which isn't compared here. A guest beside a vacancy wasn't tried, and a large one may lie lower there. Relaxations ran to 0.015 eV/Å, looser than the program's default, on 3 k-points with a Gaussian smearing of 0.25 eV. Each energy is a single point on 19 k-points, at a smearing of 0.15 eV, with a search for lower electronic states, extrapolated to no smearing. In those the program solves a few k-points and interpolates to the rest, which isn't its default, and the search's trials take a coarser mesh. The other cells' meshes are about as dense. The other methods are such single points on r²SCAN's lowest structures, scaled to their own volume of NiSi2: PBEsol (360 eV, lengths × 1.0007) and RPBE (360 eV, lengths × 1.0174). Neighbours are an element's atoms up to 1.25 times as far as its nearest. A Bader charge is left out where the program warned that the basins are ill-defined. A segregation energy is a form's energy less that of the guest's lowest form in the perfect crystal, so a negative one means that the boundary binds it. Whether the guest would dissolve or precipitate isn't tested.", "known_errors": "In our tests on 6 cases in conducting compounds, twice the area moved the lowest segregation energy by 0.03 eV on average (3% of the mean size, and at most 0.05 eV), and the change in the work of separation by 0.02 eV on average (2% of the mean size, and at most 0.03 eV). Harder searches on other potentials found a form over 0.05 eV lower, in the bulk or at the boundary, in 1 of 20 random cases, and on the faces in 1 of 20. The wider cells were of NiAl, RuAl and TiN, the searches were in those, ZrN and TaN, and neither had a silicide or an antisite. ", "lab_check": "Too few measurements could be compared to pass or fail our segregation energies in conducting compounds. Against the only one, a loosely measured free energy in NiAl, r²SCAN bound the guest too strongly, by 438% of the measured size.", "clean_boundary": {"method": "r²SCAN", "crystal": "fluorite", "sigma": 5, "disorientation_deg": 36.87, "energy_J_m2": 0.953, "excess_volume_A": 0.22, "roomiest_hole_radius_A": 2.45, "roomiest_hole_radius_in_the_bulk_A": 2.33, "repeat_in_coincidence_cells": 2, "found_by": "A search of 6,243 trials on interatomic potentials, ranked by the learned PET-MAD, varied the grains' slide, the boundary's number of atoms and its repeat, at the crystal's composition. r²SCAN relaxed the lowest candidates, and this is the lowest of those that ended soundly, or the simplest that ties with it. Another form lies within 3% of its energy."}, "in_the_perfect_crystal": [{"form": "in place of Ni", "r²SCAN": {"site_without_the_guest": {"neighbours": "8 Si at a mean 2.33 Å", "Voronoi_volume_A3": 11.0}, "guest_off_that_site_A": 0.98, "guest_to_neighbours_A": {"Si": [2.23, 2.23, 2.23, 2.23]}, "guest_Voronoi_volume_A3": 14.2, "largest_move_of_the_host_A": 0.33, "guest_Bader_charge_e": -1.74}}], "at_the_boundary": [{"form": "in place of Ni, 1.9 Å from the plane", "such_places_per_nm2": 1.54, "r²SCAN": {"site_without_the_guest": {"neighbours": "7 Si at a mean 2.29 Å", "Voronoi_volume_A3": 11.6}, "guest_off_that_site_A": 0.93, "guest_to_neighbours_A": {"Si": [2.14, 2.14]}, "guest_Voronoi_volume_A3": 17.5, "largest_move_of_the_host_A": 1.44, "segregation_energy_eV": -2.82}}, {"form": "in place of Ni, 0.8 Å from the plane (the roomiest site)", "such_places_per_nm2": 1.54, "r²SCAN": {"site_without_the_guest": {"neighbours": "9 Si at a mean 2.49 Å", "Voronoi_volume_A3": 12.9}, "guest_off_that_site_A": 1.28, "guest_to_neighbours_A": {"Si": [2.2, 2.21, 2.32]}, "guest_Voronoi_volume_A3": 16.7, "largest_move_of_the_host_A": 0.49, "guest_Bader_charge_e": -1.47, "segregation_energy_eV": -2.66}}, {"form": "in place of Ni, 1.9 Å from the plane", "such_places_per_nm2": 1.54, "r²SCAN": {"site_without_the_guest": {"neighbours": "7 Si at a mean 2.29 Å", "Voronoi_volume_A3": 11.7}, "guest_off_that_site_A": 0.91, "guest_to_neighbours_A": {"Si": [2.15, 2.18, 2.41]}, "guest_Voronoi_volume_A3": 16.1, "largest_move_of_the_host_A": 0.55, "guest_Bader_charge_e": -1.47, "segregation_energy_eV": -2.16}}, {"form": "in place of Ni, 0.8 Å from the plane", "such_places_per_nm2": 1.54, "r²SCAN": {"site_without_the_guest": {"neighbours": "8 Si at a mean 2.45 Å and 1 Ni at a mean 2.59 Å", "Voronoi_volume_A3": 12.6}, "guest_off_that_site_A": 0.97, "guest_to_neighbours_A": {"Si": [2.22, 2.24, 2.25], "Ni": [3.02, 3.43, 3.45, 3.51, 3.67]}, "guest_Voronoi_volume_A3": 16.5, "largest_move_of_the_host_A": 0.4, "guest_Bader_charge_e": -1.47, "segregation_energy_eV": -1.94}}, {"form": "in place of Ni, 0.9 Å from the plane", "such_places_per_nm2": 1.54, "r²SCAN": {"site_without_the_guest": {"neighbours": "6 Si at a mean 2.40 Å and 3 Ni at a mean 2.51 Å", "Voronoi_volume_A3": 12.4}, "guest_off_that_site_A": 1.07, "guest_to_neighbours_A": {"Si": [2.27, 2.28, 2.36], "Ni": [2.38, 2.52]}, "guest_Voronoi_volume_A3": 15.9, "largest_move_of_the_host_A": 0.38, "guest_Bader_charge_e": -1.22, "segregation_energy_eV": -1.93}}, {"form": "off its site, 0.7 Å from the plane, with one Ni site left empty 2.1 Å away", "such_places_per_nm2": 1.54, "r²SCAN": {"site_without_the_guest": {"neighbours": "8 Si at a mean 2.34 Å", "Voronoi_volume_A3": 11.1}, "guest_off_that_site_A": 2.08, "guest_to_neighbours_A": {"Si": [2.23, 2.24, 2.3], "Ni": [2.84, 3.04, 3.45]}, "guest_Voronoi_volume_A3": 17.1, "largest_move_of_the_host_A": 2.28, "guest_Bader_charge_e": -1.35, "segregation_energy_eV": -1.73}}, {"form": "off its site, 2.2 Å from the plane, with one Ni site (the tightest) left empty 2.0 Å away", "such_places_per_nm2": 1.54, "r²SCAN": {"site_without_the_guest": {"neighbours": "7 Si at a mean 2.29 Å and 1 Ni at a mean 2.43 Å", "Voronoi_volume_A3": 10.7}, "guest_off_that_site_A": 1.96, "guest_to_neighbours_A": {"Si": [2.22, 2.23, 2.23, 2.4], "Ni": [2.62, 2.97]}, "guest_Voronoi_volume_A3": 14.3, "largest_move_of_the_host_A": 1.1, "segregation_energy_eV": -0.64}}], "lowest_form": {"segregation_energy_eV": {"r²SCAN": -2.82, "PBEsol": -2.38, "RPBE": -2.42}, "agreement": "The methods agree on the sign. In r²SCAN, PBEsol and RPBE the boundary binds the guest. They span 0.44 eV, or 16% of the largest."}, "cohesion": {"method": "The cell is parted at the weakest cut that was found for the clean boundary (others may be as weak) by 13 Å of vacuum, with a dipole correction, and relaxed. The change in the work of separation is the guest's energy on the faces less that in its lowest form at the boundary (Rice and Wang's measure), so a positive one strengthens it and a negative one embrittles it. This is ideal brittle parting, with no plasticity, and it matters only as far as the guest gathers there. r²SCAN relaxed 4 of the potential's forms on the faces.", "lab_check": "Too few measurements could be compared to pass or fail our changes to cohesion in conducting compounds. r²SCAN had the right sign for 0 of 2 guests that mechanical tests find to strengthen NiAl's boundaries, or for 2 of 2 with the guest left where the cut finds it. No other compound was checked.", "with_the_guest_in_its_lowest_form_on_or_just_under_either_face": {"form": "0.5 Å beyond the outermost plane of a face that ends in Si, with one Ni site left empty 2.4 Å away", "r²SCAN": {"site_without_the_guest": {"neighbours": "5 Si at a mean 2.46 Å and 2 Ni at a mean 2.42 Å"}, "guest_off_that_site_A": 2.4, "guest_to_neighbours_A": {"Si": [2.24, 2.3, 2.34]}, "largest_move_of_the_host_A": 0.58, "guest_Bader_charge_e": -1.3, "change_in_work_function_eV": 0.03, "segregation_energy_eV": -5.4}, "change_in_work_of_separation_eV_per_guest": {"r²SCAN": -2.58, "PBEsol": -2.28, "RPBE": -2.22}, "at_this_coverage": {"r²SCAN": {"J_m2": -0.32, "percent_of_the_clean_work": -15.0}}, "agreement": "The methods agree on the sign. In r²SCAN, PBEsol and RPBE it lowers the work of separation of the boundary. They span 0.36 eV, or 14% of the largest."}, "with_the_guest_left_where_that_cut_finds_it": {"form": "0.2 Å beyond the outermost plane of a face that ends in Si, with one Ni site left empty 2.2 Å away", "r²SCAN": {"site_without_the_guest": {"neighbours": "6 Si at a mean 2.29 Å"}, "guest_off_that_site_A": 2.16, "guest_to_neighbours_A": {"Si": [2.15, 2.16]}, "largest_move_of_the_host_A": 1.68, "guest_Bader_charge_e": -1.31, "change_in_work_function_eV": -0.01, "segregation_energy_eV": -4.21}, "change_in_work_of_separation_eV_per_guest": {"r²SCAN": -1.39, "PBEsol": -1.34, "RPBE": -1.36}, "at_this_coverage": {"r²SCAN": {"J_m2": -0.17, "percent_of_the_clean_work": -8.1}}, "agreement": "The methods agree on the sign. In r²SCAN, PBEsol and RPBE it lowers the work of this parting, which isn't the easiest. They span 0.05 eV, or 4% of the largest."}}, "structure": {"about": "The lowest form at the boundary, relaxed in r²SCAN, in Å, from the guest outwards. The boundary is normal to z.", "cell": [[10.772, 0.0, 0.0], [5.386, 12.044, 0.0], [0.0, 0.0, 25.739]], "atoms": "S 0.00 0.00 0.00; Si 1.49 -0.07 -1.53; Si -1.50 -0.08 -1.52; Si -1.45 -1.34 1.85; Si 1.45 -1.50 1.87; Si 2.37 0.65 1.41; Si -2.77 0.72 1.34; Ni -0.01 0.46 -3.26; Ni -2.76 1.65 -0.72; Ni 2.82 1.62 -0.65; Si -1.59 -2.94 0.10; Si 1.24 3.28 0.05; Si -1.26 3.29 0.01; Si 1.72 -3.12 0.15; Si -1.28 1.21 3.10; Si 1.38 2.24 -2.47; Si -1.39 2.24 -2.52; Si 1.21 1.25 3.25; Ni -0.02 -0.80 3.60; Ni -2.67 -2.01 -1.87; Ni 2.63 -2.00 -1.96; Ni -0.03 3.09 2.41; Si -1.35 -1.40 -3.72; Si 1.30 -1.40 -3.75; Si -4.06 -0.14 -1.37; Si 4.06 -0.18 -1.43; Ni 0.00 3.98 -1.93; Ni -0.01 -4.41 -0.67; Si 4.01 -1.17 2.16; Si -4.05 -1.25 2.07; Si -1.33 -3.80 -2.48; Si 1.30 -3.81 -2.51; Ni -2.83 -3.18 2.20; Si 4.06 -2.59 -0.29; Si -4.03 -2.68 -0.09; Si 4.62 1.18 0.93; Ni 2.84 -3.23 2.63; Si -1.45 -2.55 4.19; Si 1.34 -2.56 4.30; Ni 4.05 1.06 3.16; Si -4.06 2.26 -2.51; Si 1.33 1.09 -5.00; Si 4.04 2.27 -2.54; Si -1.37 1.08 -5.01; Si 4.11 3.46 -0.08; Ni -0.03 -3.21 -4.33; Si -0.12 -5.22 1.42; Ni -5.40 -0.89 0.27; Si -4.33 1.12 3.18; Si -1.35 4.91 2.09; Si 1.31 4.96 2.18; Si -1.39 -0.16 5.44; Si -4.04 -1.37 -3.69; Si 1.25 -0.17 5.50; Si 4.02 -1.35 -3.73; Si -1.41 3.49 4.29; Si 1.32 3.48 4.35; Ni 2.59 5.14 0.29; Ni -2.64 5.17 0.28; Ni 2.67 2.86 -4.32; Ni -2.73 2.86 -4.32; Ni -2.73 1.67 4.90; Ni 2.53 1.65 5.06; Si 1.39 -4.87 3.25; Si -1.35 4.64 -3.71; Si -1.65 -4.89 3.24; Si 1.34 4.66 -3.70; Si -4.07 -3.77 -2.54; Si -1.34 5.81 -1.42; Si 1.31 5.83 -1.39; Ni 2.70 -0.74 -5.49; Ni -2.72 -0.75 -5.49; Ni 5.38 0.47 -3.22; Si -3.86 -4.92 0.99; Si 4.03 1.09 -4.98; Si -4.06 -2.80 4.23; Si -4.08 1.10 -5.00; Si 4.05 -2.58 4.45; Ni 5.44 3.00 2.10; Ni -0.10 -4.31 4.96; Si 4.03 4.84 2.04; Si 4.04 3.22 4.17; Ni -5.30 -0.88 3.91; Si 1.35 -2.55 -6.09; Si 3.99 -0.10 5.47; Si -1.39 -2.56 -6.12; Si -4.05 -0.13 5.59; Ni -2.71 -1.98 6.04; Ni 2.61 -1.94 6.13; Ni -2.72 -5.54 -3.20; Ni 2.69 -5.57 -3.22; Ni 5.36 4.05 -1.92; Ni -5.41 -4.42 -0.73; Ni -0.02 1.73 -6.81; Ni 2.80 5.14 3.91; Ni -2.75 5.32 3.88; Si -1.35 3.48 -6.09; Si -1.41 -4.94 -5.00; Si 1.33 -4.97 -4.99; Si 1.34 3.48 -6.14; Si 4.01 4.68 -3.70; Si -1.42 2.29 6.71; Si 4.00 5.88 -1.34; Ni -4.12 -5.02 3.26; Si 1.26 2.30 6.79; Ni -0.11 0.47 7.30; Ni -0.07 4.07 6.11; Si 1.32 -0.10 -7.25; Si 6.68 3.38 -0.05; Si -1.40 -0.13 -7.39; Ni 0.03 5.28 -5.47; Ni -5.41 -3.14 -4.33; Si 4.03 -2.53 -6.15; Si -4.09 -2.51 -6.15; Si 1.26 -3.71 6.75; Si -1.40 -3.74 6.76; Ni 0.03 -1.91 -7.76; Si -4.05 -4.92 -4.97; Si 3.98 3.50 -6.14; Si 1.27 -1.31 7.91; Si -1.42 -1.34 7.88; Si 3.96 2.29 6.74; Si -6.75 -3.79 -2.56; Si -4.08 2.27 6.71; Si 1.32 5.90 5.51; Si -1.43 5.89 5.65; Si 3.99 -0.12 -7.34; Si -4.11 -0.10 -7.29; Ni 2.68 -4.31 -6.79; Ni -2.78 -4.28 -6.84; Si 6.70 4.91 2.01; Si 6.68 3.45 4.20; Si -7.23 -4.74 0.80; Ni -5.50 -4.39 5.16; Si -4.07 -3.72 6.79; Si -6.48 -4.98 3.16; Ni 5.31 1.74 -6.83; Si 3.97 -1.29 7.90; Si -4.08 -1.32 7.88; Si 6.70 4.67 -3.71; Si -1.41 2.35 -8.57; Ni 5.36 4.02 6.03; Si 6.73 5.85 -1.35; Si 1.25 2.35 -8.64; Si 4.02 5.89 5.62; Ni -0.07 -3.11 8.55; Ni 5.33 0.51 7.36; Ni -2.67 4.12 -7.76; Si 1.28 1.14 9.10; Si -1.42 1.12 9.11; Si 1.28 4.72 7.90; Ni 5.33 5.28 -5.50; Si -1.43 4.71 7.91; Ni 2.66 4.10 -7.96; Si 1.29 -3.68 -8.56; Ni -2.76 2.91 8.51; Ni 2.64 2.93 8.56; Ni 2.59 0.50 -9.07; Si -1.36 5.91 -7.25; Ni -2.85 0.63 -8.99; Si -1.45 -3.51 -8.69; Si 1.30 5.90 -7.33; Ni 2.57 -5.52 7.41; Ni -2.73 -5.53 7.40; Si 6.69 3.48 -6.11; Si -6.74 -4.94 -4.98; Ni -1.43 -1.34 -9.62; Ni -5.42 -1.92 -7.97; Si 4.02 2.31 -8.67; Si 1.03 -1.31 -9.70; Si -4.14 2.51 -8.69; Si 4.00 4.67 7.89; Ni 2.61 -0.68 9.66; Si 3.99 1.13 9.17; Ni -2.76 -0.71 9.65; Si -4.11 1.12 9.17; Si 3.96 5.93 -7.29; Si -4.06 -3.71 -8.68; Si -6.84 -3.72 6.81; Si 1.26 -4.89 9.18; Ni -0.16 -5.39 -8.99; Si -3.81 -1.41 -9.69; Si 6.64 5.92 5.58; Si -1.41 -4.91 9.20; Si 3.84 -1.40 -9.72; Ni -5.44 -3.07 8.56; Si 1.28 -2.47 10.32; Si -1.41 -2.48 10.34; Si -1.33 0.80 -10.70; Si 1.15 4.62 -9.72; Si -1.66 4.71 -9.70; Si 1.14 0.98 -10.82; Ni -0.20 2.95 -10.57; Si -1.42 3.54 10.31; Ni -0.06 1.78 10.89; Si 1.30 3.59 10.35; Ni -0.08 5.34 9.66; Si -4.10 -4.89 9.18; Ni 2.50 -3.07 -10.57; Si 6.65 4.67 7.89; Si 3.99 -2.43 10.36; Si -4.12 -2.46 10.39; Si 1.27 -0.03 11.43; Si -1.39 -0.07 11.44; Si 4.27 4.61 -9.69; Si 6.67 5.89 -7.39; Si -6.83 -3.68 -8.63; Si 4.03 0.92 -10.88; Si -4.11 0.93 -10.86; Si 3.95 3.56 10.39; Ni -2.73 -3.19 -10.89; Ni -5.49 -5.52 -9.07; Si 1.37 -5.22 -10.70; Ni 2.64 -4.22 10.93; Si -1.55 -1.36 -11.89; Si -1.42 -5.09 -10.86; Ni -2.76 -4.25 10.97; Si 1.49 -1.33 -12.01; Si 3.95 -0.04 11.53; Si -4.08 -0.08 11.53; Ni 5.32 5.29 9.67; Ni -0.06 -1.86 12.13; Ni 5.32 1.77 10.97; Si -6.80 -4.87 9.15; Ni 5.35 2.84 -10.89; Ni 6.65 4.68 -9.62; Si -4.05 -5.11 -10.88; Si -5.36 -1.07 -11.48; Si 2.72 4.95 -11.48; Si 6.68 3.52 10.33; Ni 2.54 0.64 -12.59; Ni -2.64 0.63 -12.60; Si -1.20 4.69 -12.01; Si -1.43 5.99 11.43; Si 1.26 5.97 11.53; Si -1.31 2.40 12.80; Ni -2.75 4.16 12.13; Ni 2.61 4.20 12.15; Si 1.21 2.51 12.83; Si -1.44 -3.65 12.78; Si 1.39 -3.62 12.80; Ni -5.47 -1.82 12.15; Si 3.99 5.94 11.53; Si -4.13 2.37 12.78; Si 4.01 2.47 12.82; Ni 0.05 -5.39 -12.60; Si -6.94 -5.04 -10.82; Si -4.07 -3.56 12.82; Si 6.53 4.66 -11.89; Si 6.70 5.94 11.45; Ni -5.53 -5.38 -12.59; Si -6.87 -3.51 12.83"}, "run_times": ["relaxations with the learned potential PET-MAD, which propose the guest's sites, 3 runs (96 to 252 atoms): 116 to 2,100 s each on 16 vCPUs (AMD EPYC, Intel Xeon).", "r²SCAN relaxation, 6 runs (96 atoms): 52 to 532 s each on 8 vCPUs (AMD EPYC, Intel Xeon).", "r²SCAN single point, with a search for lower electronic states, in the DFT code, 2 runs (96 atoms): 416 to 936 s each on 8 vCPUs (AMD EPYC, Intel Xeon).", "PBEsol stresses of the perfect crystal, for its lattice, in the DFT code (3 atoms): 6 s on 16 vCPUs (AMD EPYC).", "PBEsol single point, with a search for lower electronic states, in the DFT code, 2 runs (96 atoms): 155 to 729 s each on 8 vCPUs (AMD EPYC, Intel Xeon).", "RPBE stresses of the perfect crystal, for its lattice, in the DFT code (3 atoms): 6 s on 16 vCPUs (AMD EPYC).", "RPBE single point, with a search for lower electronic states, in the DFT code, 2 runs (96 atoms): 210 to 568 s each on 8 vCPUs (AMD EPYC, Intel Xeon).", "r²SCAN relaxation, 12 runs (252 atoms): 15 to 47 s each on one H200.", "r²SCAN relaxation, 10 runs (252 atoms): 249 to 809 s each on 16 vCPUs (AMD EPYC, Intel Xeon).", "r²SCAN single point, with a search for lower electronic states, in the DFT code, 4 runs (252 atoms): 52 to 87 s each on one H200.", "r²SCAN single point, with a search for lower electronic states, in the DFT code, 7 runs (252 atoms): 896 to 1,645 s each on 32 vCPUs (AMD EPYC, Intel Xeon).", "PBEsol single point, with a search for lower electronic states, in the DFT code, 4 runs (252 atoms): 28 to 39 s each on one H200.", "RPBE single point, with a search for lower electronic states, in the DFT code, 3 runs (252 atoms): 34 to 42 s each on one H200.", "RPBE single point, with a search for lower electronic states, in the DFT code (252 atoms): 31 s on one H100.", "PBEsol single point, with a search for lower electronic states, in the DFT code (252 atoms): 917 s on 32 vCPUs (Intel Xeon).", "RPBE single point, with a search for lower electronic states, in the DFT code (252 atoms): 1,361 s on 32 vCPUs (Intel Xeon)."]}